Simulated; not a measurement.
{"formula": "Ca3TeO6", "space_group": "P2_1/c", "property": "effective masses", "method": {"name": "r²SCAN without spin–orbit coupling or phonons, as the bare bands' conductivity masses, averaged over each edge's carriers at 300 K", "program": "The DFT code and BoltzTraP2 26.3.1"}, "notes": ["A carrier's mass is the harmonic mean over directions.", "The distance to the next band is the least at one k-point, among the states within 0.1 eV of the edge.", "Coordinates of k are in the reciprocal axes of the conventional cell.", "The remaining notes are on the crystal's structure and ground state.", "The gap in r²SCAN is typically 20 to 30% too narrow, by our tests."], "caution": "Some of these results are doubtful; see the notes after them.", "structure": {"cell": {"a": 5.565, "b": 5.812, "c": 9.742, "beta": 124.55}, "sites": [["Ca", "2a", 0, 0, 0], ["Ca", "4e", 0.2287, 0.055, 0.745], ["Te", "2d", 0.5, 0, 0.5], ["O", "4e", 0.1689, 0.1784, 0.4505], ["O", "4e", 0.2599, 0.7258, 0.43], ["O", "4e", 0.3885, 0.0542, 0.2753]], "relaxed_in": "r²SCAN", "starting_structure": "a calculated one from the Materials Project"}, "values": {"electron_mass_mₑ": 0.62, "electron_masses_by_direction_mₑ": {"along b": 0.57, "along a": 0.62, "normal to the ab plane": 0.67}, "electron_density_of_states_mass_mₑ": 0.6, "effective_density_of_conduction_states_at_300_K_per_cm3": 1.2e+19, "conduction_bottom_at": "Γ", "distance_to_the_next_conduction_band_eV": 0.07, "hole_mass_mₑ": 4.8, "hole_masses_by_direction_mₑ": {"at 8° from the normal to the ab plane": 2.9, "along b": 6.3, "at 8° from a": 8.1}, "hole_density_of_states_mass_mₑ": 7.9, "effective_density_of_valence_states_at_300_K_per_cm3": 5.5e+20, "valence_top_at": "zone-boundary point k = (0.5, 0, 0)", "distance_to_the_next_valence_band_eV": 0.0}, "ground_state": {"method": "r²SCAN", "program": "dft", "energy_above_hull_meV_per_atom": 0, "magnetic_order": "none"}, "notes_on_the_results": {"on_the_method": {"known_error": "We have no test on bands as narrow as its holes', whose masses depend strongly on the functional, and whose real carriers often hop as small polarons, while in our tests the electrons' masses of 12 semiconductors were 8% off HSE06's."}}, "run_times": {"this_property": ["r²SCAN single point with band energies, 5 runs (20 atoms, 36 k-points): from 7 s (bands at 63 k-points) to 41 s (bands at 320 k-points) on 16 vCPUs, summing to 1.9 min.", "BoltzTraP2, band interpolation and Boltzmann transport (20 atoms, 8 bands, 566 irreducible k-points): 6 s on 4 vCPUs (Intel Xeon).", "Together these used 30 vCPU-minutes."]}}